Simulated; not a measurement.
{"material": "amorphous SiO₂/largely crystalline HfO₂ with an oxide layer of 75% B and 25% Zr", "family": "dipole layers between amorphous silica and largely crystalline hafnia", "design": {"dopant": "B", "codopant": "Zr", "share": 25}, "added_cations_1e14_per_cm2": {"B": 5.44, "Zr": 1.81}, "method": "Learned potentials made this structure. NEP89 quenched the two films, and PET-MAD relaxed them, and then, with every mass set to 25 u, melted the middle of the stack at 5000 K, held it at 3200 K for 4.5 ps, cooled it to 1400 K in 9 ps and then to 100 K, and relaxed it. r²SCAN at 500 eV (PAW, Γ point, dipole correction) then relaxed it for up to 12 steps, towards 0.12 eV/Å. Atoms tagged 0 stayed where the potentials put them, and those tagged 2 moved as one body. The undoped stacks' and crystalline oxides' values were calculated beforehand in the DFT code, with the same PAW files. A threshold shift is the vacuum step of a blank, which is the same stack with a layer of HfO₂, less this stack's.", "check_against_measurements": "This method missed its check: for six elements, differences between mean shifts were 0.32 V off, where 0.25 was allowed and predicting no change gives 0.44. That supports a large change's direction, and not its size. The other quantities are unchecked. No measured shift was compared for B. No measured shift was compared for Zr.", "limits": "There is no silicon channel, gate metal or fixed charge, and the layer was put at the interface by hand. The potentials have no explicit long-range electrostatics. PET-MAD's energies favour large dipoles more than r²SCAN's do, so it probably exaggerates differences between layers. The slab's free faces can set its gap. The melt's height is fixed by an assumed volume for each oxide, which the added thickness mostly repeats.", "note": "This is one small glass. Its step scatters from glass to glass by 0.6 to 1.2 V, depending on the layer, so only the mean of many is a prediction. A state's shares are as the DFT code divides it among the atoms, and another division would give other shares.", "zero_of_the_shifts": "The blank only adds HfO₂ to HfO₂, which should shift nothing, yet its vacuum step lies 0.26 ± 0.05 V from that of the stack with no layer, for an unknown cause. So the zero of these shifts is unsure by about that much, and those from the blank were mostly more negative than the measured ones. This layer's mean shift is negative from the blank and positive from the stack with no layer, so the calculation doesn't show which way it moves a threshold.", "threshold_shift_of_all_cells_V": {"mean": -0.006, "standard_error": 0.083, "cells": 126, "mean_from_the_stack_with_no_layer": 0.252}, "r2SCAN": {"vacuum_step_hafnia_less_silica_eV": -1.66, "slab_gap_eV": 4.054, "highest_filled_state_shares": {"Si": 0.0, "O": 0.94, "Hf": 0.04, "B": 0.01, "Zr": 0.0}, "lowest_empty_state_shares": {"Si": 0.0, "O": 0.38, "Hf": 0.59, "B": 0.01, "Zr": 0.01}, "threshold_shift_V": 0.034, "largest_force_left_eV_per_angstrom": 0.072, "dopants": {"B": {"effective_coordination_number": 2.94, "oxygen_bond_angstrom": 1.372, "share_of_its_oxygens_on_Si": 0.24, "share_of_its_oxygens_on_Hf": 0.65}, "Zr": {"effective_coordination_number": 4.65, "oxygen_bond_angstrom": 2.034, "share_of_its_oxygens_on_Si": 0.45, "share_of_its_oxygens_on_Hf": 0.45}}, "Si_O_Si_bridges": 45, "oxygens_on_one_Si": 7, "O_O_bonds": 0}, "structure_from_the_learned_potentials": {"cell_angstrom": [10.5, 10.5, 29.0], "elements": "Si Si O O Si O O Si O Si Si Si O O O O Si Si O O O O Si O O O O O Si O Si O O O O O Si O Si O Si O O O O O O O O O Si O Si Si Si Si O Si O O O O O Si Si O O O O O O Si O O O O O O Hf O O O O O Hf O O Hf O Hf O O Hf O O O Hf Hf O Hf Hf O O Hf O O O O Hf Hf O Hf Hf Hf O O O O Hf O O O O O O O Hf O Hf Hf O O Hf O O O O Hf Hf Hf O Hf O O O O O B O B O O O Zr B O O O B O O B Zr O B", "tags": "100111101110010111010010101001011010100111000111111010001110000100111010112212212112222221111121121222211212222121211112221111112122212121211122111111111111111111111", "positions_angstrom": [[7.327, 4.512, 12.186], [10.06, 7.42, 6.363], [2.42, 7.739, 7.502], [3.611, 8.137, 9.878], [9.069, 2.386, 13.213], [0.567, 3.382, 9.533], [5.785, 5.726, 9.776], [6.4, 3.985, 6.909], [5.287, 9.77, 9.962], [3.269, 2.586, 11.02], [9.193, 9.895, 13.562], [7.18, 6.887, 6.057], [9.618, 8.591, 7.415], [4.405, 2.021, 12.031], [2.889, 2.609, 8.426], [0.045, 9.374, 12.821], [0.579, 3.758, 11.116], [7.258, 5.015, 9.503], [6.654, 5.325, 5.967], [0.084, 5.29, 11.147], [2.307, 5.9, 5.706], [6.117, 7.909, 5.326], [5.123, 6.024, 11.257], [0.992, 3.598, 6.9], [4.09, 3.73, 10.111], [8.722, 7.001, 5.497], [9.635, 7.819, 10.994], [6.251, 1.048, 8.473], [8.091, 9.01, 7.78], [5.794, 5.026, 12.344], [3.432, 8.661, 8.352], [2.523, 1.218, 10.466], [5.92, 5.013, 16.336], [0.709, 1.144, 8.347], [7.459, 3.919, 10.676], [4.889, 4.062, 7.479], [9.295, 6.255, 11.031], [2.571, 5.163, 8.18], [4.986, 8.916, 5.951], [0.912, 9.684, 10.275], [1.71, 0.285, 9.38], [2.691, 0.253, 15.952], [0.806, 8.001, 5.459], [0.138, 6.085, 7.124], [6.625, 2.439, 6.328], [7.906, 8.91, 13.455], [6.743, 1.051, 11.096], [8.292, 5.834, 12.266], [10.098, 2.915, 12.086], [8.473, 6.061, 9.647], [4.598, 8.839, 11.104], [2.778, 10.134, 8.344], [0.452, 8.639, 11.439], [1.266, 2.675, 8.234], [3.678, 4.028, 8.546], [6.469, 0.862, 6.849], [5.687, 7.583, 11.566], [5.64, 1.022, 12.321], [7.726, 3.323, 13.158], [7.447, 4.266, 8.109], [7.717, 10.283, 6.792], [4.834, 8.659, 7.557], [3.55, 8.438, 5.265], [6.615, 0.134, 9.744], [1.484, 5.181, 6.954], [7.299, 7.582, 7.542], [2.078, 3.468, 11.686], [7.826, 9.625, 9.286], [8.814, 0.822, 12.873], [5.354, 0.035, 5.924], [5.215, 9.94, 12.353], [2.321, 7.546, 5.887], [4.446, 1.813, 15.438], [4.922, 0.89, 19.76], [3.688, 4.369, 23.684], [6.134, 7.863, 23.732], [8.103, 10.39, 17.791], [6.453, 6.111, 21.92], [7.57, 0.863, 22.2], [2.544, 7.854, 20.137], [3.732, 6.108, 21.724], [9.443, 10.134, 15.145], [10.253, 4.466, 17.802], [8.987, 9.611, 21.723], [7.571, 4.362, 22.206], [8.941, 7.864, 23.681], [3.687, 0.864, 23.675], [2.322, 7.86, 22.202], [6.128, 0.859, 23.725], [3.678, 8.857, 16.279], [2.916, 2.155, 17.283], [7.615, 0.806, 20.082], [8.993, 9.773, 19.528], [5.001, 7.869, 19.918], [8.935, 0.865, 23.676], [5.105, 9.379, 15.055], [9.876, 6.828, 17.802], [10.235, 6.111, 23.309], [10.164, 6.267, 19.703], [2.322, 4.362, 22.206], [4.987, 9.609, 23.304], [6.452, 2.613, 21.918], [1.207, 9.612, 21.922], [6.772, 4.473, 18.001], [5.43, 3.0, 18.54], [6.132, 4.358, 23.735], [10.19, 8.718, 18.322], [8.981, 2.616, 21.724], [4.984, 6.11, 23.311], [2.318, 0.863, 22.204], [3.732, 2.619, 21.725], [6.379, 7.693, 18.517], [7.573, 7.861, 22.205], [1.63, 4.169, 17.256], [1.203, 6.111, 21.915], [10.453, 1.736, 17.238], [1.412, 2.819, 18.987], [7.896, 6.423, 17.687], [9.786, 2.836, 19.075], [8.939, 4.369, 23.682], [3.735, 9.609, 21.719], [1.202, 2.612, 21.914], [2.499, 0.769, 19.992], [5.658, 5.724, 19.046], [3.11, 4.356, 20.186], [8.029, 2.698, 18.007], [1.425, 0.694, 18.209], [7.763, 8.116, 19.952], [10.234, 9.61, 23.311], [3.647, 6.236, 19.626], [0.884, 7.859, 23.732], [0.878, 0.863, 23.733], [4.984, 2.612, 23.31], [2.481, 5.677, 18.079], [0.882, 4.359, 23.732], [8.418, 4.586, 20.012], [3.691, 7.862, 23.674], [3.937, 9.564, 19.644], [10.233, 2.612, 23.308], [6.472, 1.05, 18.433], [5.479, 9.588, 18.076], [3.646, 2.532, 19.57], [6.458, 9.61, 21.912], [8.981, 6.113, 21.723], [3.52, 6.116, 11.531], [1.488, 7.412, 11.673], [2.711, 9.515, 18.049], [1.634, 6.465, 15.675], [5.814, 6.695, 14.659], [9.207, 5.68, 20.369], [5.061, 7.224, 16.845], [6.649, 1.362, 16.159], [9.45, 2.468, 14.772], [6.035, 8.39, 13.655], [5.736, 1.442, 15.134], [0.382, 6.802, 16.142], [2.559, 7.476, 15.488], [6.158, 1.287, 13.835], [2.82, 7.288, 11.805], [10.333, 0.831, 19.549], [3.485, 8.402, 12.289], [3.38, 1.39, 16.159], [8.827, 1.179, 16.175], [1.896, 5.119, 15.518], [5.571, 6.272, 15.916]]}, "structure_after_r2SCAN": {"cell_angstrom": [10.5, 10.5, 29.0], "elements": "Si Si O O Si O O Si O Si Si Si O O O O Si Si O O O O Si O O O O O Si O Si O O O O O Si O Si O Si O O O O O O O O O Si O Si Si Si Si O Si O O O O O Si Si O O O O O O Si O O O O O O Hf O O O O O Hf O O Hf O Hf O O Hf O O O Hf Hf O Hf Hf O O Hf O O O O Hf Hf O Hf Hf Hf O O O O Hf O O O O O O O Hf O Hf Hf O O Hf O O O O Hf Hf Hf O Hf O O O O O B O B O O O Zr B O O O B O O B Zr O B", "tags": "100111101110010111010010101001011010100111000111111010001110000100111010112212212112222221111121121222211212222121211112221111112122212121211122111111111111111111111", "positions_angstrom": [[7.399, 4.524, 12.222], [10.06, 7.42, 6.363], [2.42, 7.739, 7.502], [3.685, 8.124, 9.862], [9.208, 2.444, 13.251], [0.599, 3.392, 9.54], [5.843, 5.713, 9.808], [6.4, 3.985, 6.909], [5.278, 9.832, 10.002], [3.328, 2.556, 11.024], [9.439, 9.959, 13.564], [7.18, 6.887, 6.057], [9.618, 8.591, 7.415], [4.474, 1.96, 12.021], [2.889, 2.609, 8.426], [0.242, 9.429, 12.766], [0.656, 3.785, 11.114], [7.306, 4.997, 9.519], [6.654, 5.325, 5.967], [0.141, 5.311, 11.146], [2.307, 5.9, 5.706], [6.117, 7.909, 5.326], [5.187, 6.021, 11.284], [0.992, 3.598, 6.9], [4.133, 3.701, 10.097], [8.722, 7.001, 5.497], [9.668, 7.834, 11.022], [6.251, 1.048, 8.473], [8.091, 9.01, 7.78], [5.857, 5.025, 12.375], [3.432, 8.661, 8.352], [2.536, 1.213, 10.471], [6.431, 5.001, 16.347], [0.709, 1.144, 8.347], [7.52, 3.918, 10.713], [4.889, 4.062, 7.479], [9.346, 6.264, 11.028], [2.571, 5.163, 8.18], [4.986, 8.916, 5.951], [0.924, 9.664, 10.208], [1.721, 0.294, 9.37], [3.227, 0.306, 16.15], [0.806, 8.001, 5.459], [0.138, 6.085, 7.124], [6.625, 2.439, 6.328], [8.183, 8.936, 13.46], [6.829, 1.04, 11.098], [8.337, 5.868, 12.266], [10.18, 2.952, 12.08], [8.527, 6.041, 9.646], [4.651, 8.843, 11.124], [2.778, 10.134, 8.344], [0.52, 8.634, 11.393], [1.266, 2.675, 8.234], [3.678, 4.028, 8.546], [6.469, 0.862, 6.849], [5.749, 7.585, 11.581], [5.742, 0.992, 12.335], [7.864, 3.384, 13.228], [7.447, 4.266, 8.109], [7.717, 10.283, 6.792], [4.834, 8.659, 7.557], [3.55, 8.438, 5.265], [6.632, 0.144, 9.744], [1.484, 5.181, 6.954], [7.299, 7.582, 7.542], [2.152, 3.472, 11.682], [7.818, 9.608, 9.286], [8.976, 0.875, 12.923], [5.354, 0.035, 5.924], [5.342, 9.899, 12.405], [2.321, 7.546, 5.887], [4.946, 1.905, 15.566], [5.507, 0.856, 19.807], [4.34, 4.327, 23.749], [6.785, 7.821, 23.797], [8.629, 10.347, 17.834], [7.105, 6.069, 21.985], [8.222, 0.822, 22.265], [3.169, 7.808, 20.206], [4.384, 6.066, 21.789], [9.8, 10.176, 15.122], [10.833, 4.473, 17.83], [9.639, 9.569, 21.788], [8.222, 4.32, 22.271], [9.593, 7.822, 23.746], [4.339, 0.822, 23.74], [2.973, 7.818, 22.267], [6.78, 0.817, 23.79], [4.247, 8.839, 16.408], [3.477, 2.23, 17.414], [8.198, 0.78, 20.131], [9.574, 9.74, 19.552], [5.61, 7.846, 19.96], [9.586, 0.824, 23.741], [5.536, 9.39, 15.071], [10.435, 6.756, 17.829], [10.887, 6.069, 23.374], [10.783, 6.272, 19.751], [2.974, 4.321, 22.271], [5.638, 9.567, 23.368], [7.104, 2.572, 21.983], [1.859, 9.57, 21.987], [7.328, 4.453, 17.974], [6.01, 2.978, 18.592], [6.784, 4.316, 23.8], [10.714, 8.657, 18.344], [9.632, 2.575, 21.789], [5.636, 6.068, 23.376], [2.97, 0.821, 22.269], [4.383, 2.577, 21.79], [6.974, 7.676, 18.56], [8.225, 7.819, 22.27], [2.23, 4.169, 17.323], [1.854, 6.069, 21.98], [11.046, 1.728, 17.219], [1.928, 2.842, 19.084], [8.453, 6.366, 17.714], [10.37, 2.826, 19.109], [9.591, 4.327, 23.746], [4.386, 9.567, 21.784], [1.853, 2.57, 21.979], [3.089, 0.761, 20.041], [6.265, 5.695, 19.078], [3.714, 4.322, 20.249], [8.589, 2.667, 18.006], [2.007, 0.698, 18.239], [8.353, 8.084, 20.004], [10.886, 9.569, 23.376], [4.274, 6.195, 19.691], [1.535, 7.817, 23.796], [1.529, 0.821, 23.798], [5.635, 2.57, 23.375], [3.102, 5.661, 18.146], [1.534, 4.317, 23.797], [9.1, 4.531, 20.088], [4.342, 7.82, 23.739], [4.502, 9.529, 19.704], [10.884, 2.57, 23.373], [7.04, 1.026, 18.493], [5.99, 9.555, 18.092], [4.246, 2.511, 19.633], [7.109, 9.568, 21.977], [9.632, 6.072, 21.788], [3.591, 6.133, 11.545], [1.544, 7.397, 11.586], [3.226, 9.463, 18.154], [2.233, 6.447, 15.738], [6.26, 6.693, 14.674], [9.861, 5.647, 20.431], [5.631, 7.216, 16.9], [7.156, 1.312, 16.097], [9.701, 2.536, 14.782], [6.345, 8.371, 13.618], [6.178, 1.453, 15.138], [0.972, 6.77, 16.189], [3.145, 7.475, 15.577], [6.379, 1.287, 13.792], [2.872, 7.311, 11.756], [10.896, 0.801, 19.539], [3.494, 8.444, 12.247], [3.917, 1.453, 16.29], [9.335, 1.218, 16.228], [2.514, 5.104, 15.587], [6.077, 6.267, 15.942]]}, "run_times": ["melt and quench of 2 cells with the learned potential PET-MAD, 64 runs (165 atoms): 2,003 to 8,393 s each on 4 vCPUs (AMD EPYC, Intel Xeon).", "r²SCAN relaxation, 128 runs (165 atoms): 113 to 844 s each on 16 vCPUs (AMD EPYC, Intel Xeon).", "HSE06 single point, 4 runs (165 atoms): 447 to 680 s each on 16 vCPUs (AMD EPYC, Intel Xeon)."]}